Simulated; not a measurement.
{"formula": "LaMg12", "space_group": "I4/mmm", "property": "optical response and colour of a metal", "method": {"name": "r²SCAN", "program": "dft", "known_error": "In our tests on 21 metals, its reflectance near 633 nm missed the measured one by 4 percentage points in the median, but by 19 to 28 in copper, TiN and AuAl₂, and in an earlier test by 38 in VN."}, "notes": ["The spectrum is that of independent particles, without local fields or spin–orbit coupling. The free electrons' damping isn't calculated, but taken as 0.1 eV. The transitions between bands are smeared by 0.1 eV, and their lifetimes, which would smooth peaks and dips, are left out.", "A reflectance is a flat surface's at normal incidence, and the colour is that of its mirror reflection in daylight. They and ε are means over polarisations. The film is free-standing and has that mean ε, and the sunlight is AM1.5G. The sphere is far smaller than the wavelength, and a value for a range is a mean over photon energy. The dip is the lowest clear local minimum from 390 to 750 nm, and its place is only rough.", "r²SCAN misplaces the f levels of La, so the transitions from or to them are unreliable.", "The lowest plasmon is taken as the first energy at which ε₁ rises through zero with an ε₂ under 2, or under 5 if that zero is sharp. The strongest peak of energy loss can lie far higher. Over 8 eV ε₁ often grazes zero, so the plasmon can be many eV wide, and another zero could have counted. Its energy hasn't been tested against measurement."], "structure": {"cell": {"a": 10.319, "c": 5.909}, "sites": [["La", "2a", 0, 0, 0], ["Mg", "8f", 0.25, 0.25, 0.25], ["Mg", "8i", 0.3525, 0, 0], ["Mg", "8j", 0.2854, 0.5, 0]], "relaxed_in": "r²SCAN", "starting_structure": "a calculated one from the Materials Project"}, "values": {"unscreened_plasma_energy_of_free_electrons_eV": 4.16, "least_unscreened_plasma_energy_over_polarisations_eV": 3.4, "polarisation_of_plasmon_and_onset": "along c", "lowest_plasmon_eV": 10.71, "interband_onset_eV": null, "reflectance_percent": {"450 nm": 75, "550 nm": 75, "633 nm": 80, "650 nm": 79}, "permittivity_at_633_nm": {"ε1": -24, "ε2": 18}, "dip_in_reflectance": {"wavelength_nm": 520, "reflectance_percent": 74}, "interband_ε2": {"0.5 eV": 87, "0.75 eV": 67, "1 eV": 61, "1.25 eV": 61, "1.5 eV": 43, "2 eV": 17, "3 eV": 7.0, "5 eV": 1.2}, "plasmonic_quality_−ε1/ε2_at_633_nm": 1.3, "colour_CIELAB": {"L*": 90, "a*": 3, "b*": 0, "C*": 3}, "sunlight_absorbed_by_an_opaque_piece_percent": 23, "daylight_through_a_10_nm_film_percent": 22, "width_of_hyperbolic_range_eV": 0.0, "absorption_of_a_small_sphere_in_water_um2_per_um3": {"400 to 700 nm": 11, "700 to 1350 nm": 2.4}, "mean_interband_ε2_from_800_to_2500_nm": 63}, "ground_state": {"method": "r²SCAN", "program": "dft", "energy_above_hull_meV_per_atom": 0, "magnetic_order": "none"}, "notes_on_the_results": {"notes": ["The free electrons' plasma energy is 4.16 eV (3.4 across c and 5.4 along c). The plasmon is given for light polarised along c, where the crystal conducts best. With the transitions between bands, the lowest plasmon lies at 10.71 eV, where that polarisation's ε₁ rises through zero and ε₂, with the free electrons' part, is 0.09.", "For light polarised along c, the ε₂ of the transitions between bands is already over 1 at 0.3 eV, the lowest energy that is looked at, so no onset is given. A clear window, in which it stays under 1 just above the plasmon, is looked for only where the plasmon lies under 5 eV.", "At 633 nm, depending on the polarisation, it reflects 79% across c and 82% along c, a contrast of 3 points.", "The absorption of a small sphere of it in water has no strong, clear peak between 0.5 and 5 eV, but rises to 319 μm² per μm³ by 5 eV. The sphere's plasmon needs ε₁ near −3.5 and a small ε₂.", "From 0.43 eV to 0.58 eV, ε₁ is negative for one polarisation and positive for another. But to count as hyperbolic it has to be larger in size than ε₂ in both, and no such range is 0.05 eV wide. Within that stretch it comes nearest at 0.51 eV, where ε is 5.9 + 114i across c and −102 + 70i along c."]}, "run_times": {"this_property": ["r²SCAN single point with independent-particle optics (13 atoms, 180 k-points, 90-point k-mesh for the optics, 168 bands, k·p interpolation between the k-points): 76 s on 4 vCPUs (AMD EPYC)."]}}